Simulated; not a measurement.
{"formula": "AgCuAl2S4", "space_group": "I-42m", "property": "point defect", "of": {"defect": "Mg on Cu's site"}, "method": {"name": "HSE06 supercell at one k-point, with the atoms held where r²SCAN left them after a search in PBEsol, and corrected for its size", "program": "VASP 6.6.1, with our DFT code for the band gap and the permittivities, and pydefect 0.10.1 for the correction"}, "notes": ["Charges from +1 to −1 were calculated, in a supercell of 48 atoms whose images lie 10.1 Å apart. There, at one mean-value k-point, away from Γ, VASP relaxed nine defect structures with PBEsol, and then, with r²SCAN, the best at each charge that the defect held. A relaxation stops, often at its first step in the second functional, once it is predicted to gain under 4 meV more in the first or 8 meV in the second, and that gain is counted. One that runs out of steps may have up to 50 meV left. The size correction (after Kumagai and Oba) uses a static permittivity of 7.4 to 7.9 by axis.", "This Mg has its usual valence at a charge of +1, so at −1 the last electrons may be trapped on the host's atoms beside it, or lie in its own 3s shell. Only the nearest neighbours are listed, so longer bonds may be left out.", "The remaining notes are on the crystal's structure and ground state.", "r²SCAN puts Cu's and Ag's filled d levels too high, so such a compound's gap is typically 0.6 to 1.1 eV too narrow, and can close."], "caution": "Some of these results are doubtful; see the notes after them.", "values": {"host_band_gap_eV": 2.58, "stable_charges": [1, -1], "further_charges_may_be_stable": true, "transition_levels": [{"charges": "+1/-1", "above_valence_band_eV": 2.48, "below_conduction_band_eV": 0.1}]}, "structure": {"cell": {"a": 5.307, "c": 11.192}, "sites": [["Ag", "2a", 0, 0, 0], ["Cu", "2b", 0, 0, 0.5], ["Al", "4d", 0, 0.5, 0.25], ["S", "8i", 0.2329, 0.2329, 0.3651]], "relaxed_in": "r²SCAN", "starting_structure": "a calculated one from the Alexandria database"}, "ground_state": {"method": "r²SCAN", "program": "our DFT code", "energy_above_hull_meV_per_atom": 39, "magnetic_order": "none"}, "notes_on_the_results": {"notes": ["VASP then ran HSE06 on three of the defect's structures and on the perfect cell, with the atoms held. Those are the states that were stable in r²SCAN or might become so, and the hybrid hasn't tested any other charge. The valence-band top is the perfect cell's highest level, moved by r²SCAN's step from its k-point to the true top, and the gap of 2.6 eV is HSE06's by our DFT code.", "As the Fermi level rises through the gap, the defect's charge goes from +1 to −1. (+1/−1) lies 2.48 eV above the valence-band top and 0.10 eV below the conduction-band bottom. It takes more than one electron at once, but there the charge 0 lies 0.04 eV higher by a hydrogen-like estimate, so near that a negative U isn't shown.", "Counting from the valence-band top, the study from r²SCAN's energies, in the same gap, has (+1/−1) at 2.45 eV.", "At a charge of +1, it has 4 S at 2.41 Å, where Cu had 4 S at 2.31 Å. At a charge of −1, it has 4 S at 2.41 to 2.53 Å and 1 Ag at 2.66 Å, where Cu had 4 S at 2.31 Å, and lies 0.3 Å off the site, and one Ag atom has moved 1.2 Å towards the defect's site.", "The level (+1/−1) lies so near the conduction-band bottom that the charge −1 may not be stable. HSE06 often makes so wide a gap too narrow, by a few tenths of an eV or, in the widest, by over 2 eV, so levels may lie further from one edge or both than is given, and one just inside the true gap may be missed."], "on_the_method": {"known_error": "Twenty donors' levels were 0.13 eV from measured ones on average, but the eight deeper than 0.1 eV were 0.3 off and the worst 1.2."}}, "run_times": {"this_property": ["Our DFT code, r²SCAN single point (8 atoms, 75 k-points): 5 s on 4 vCPUs (Intel Xeon 6975P-C).", "Our DFT code, HSE06 single point with band energies (8 atoms, 75 k-points, bands at 2 k-points): 33 s on 16 vCPUs (AMD EPYC).", "Our DFT code, r²SCAN single point with band energies (8 atoms, 147 k-points, bands at 4 k-points): 4 s on 4 vCPUs (Intel Xeon 6975P-C).", "Our DFT code, r²SCAN DFPT Γ-point phonons, permittivity and Born charges with their ground state (8 atoms, 5×5×5 k-mesh, further k-points of its own for the field's response): 32 s on 16 vCPUs (AMD EPYC).", "pydefect, finite-size charge corrections, 11 runs: 2 to 3 s each on 4 vCPUs, summing to 26 s.", "Its runs, timed or not, include those on the perfect crystal, and the semilocal search for the defect's structures."]}}